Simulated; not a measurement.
{"formula": "YSc5Mg6", "space_group": "Immm", "property": "plasma frequency and Fermi velocity", "method": {"name": "r²SCAN", "program": "The DFT code and BoltzTraP2 26.3.1", "known_error": "In our tests on 28 metals, its plasma frequencies missed the measured ones by 13% in the median and were mostly too high, most of all in the magnets Fe and FeSn, at 1.7 and 2.6 times the measured."}, "notes": ["BoltzTraP2 interpolated the bands from 6084 irreducible k-points. The sums over the Fermi surface are at 300 K, without spin–orbit coupling. The plasma frequency is Drude's, unscreened. All electrons are taken to have one mean free path λ, which isn't calculated. Correlations that make electrons heavier are left out."], "values": {"plasma_frequency_eV": 3.67, "rms_fermi_velocity_1e5_m_per_s": 3.17, "resistivity_times_mean_free_path_1e-16_ohm_m2": 13.1, "lowest_plasma_frequency_eV": 3.6, "highest_plasma_frequency_eV": 3.72, "resistivity_times_mean_free_path_along_best_axis_1e-16_ohm_m2": 12.7, "resistivity_times_mean_free_path_along_worst_axis_1e-16_ohm_m2": 13.5}, "structure": {"cell": {"a": 5.126, "b": 7.32, "c": 15.378}, "sites": [["Y", "2a", 0, 0, 0], ["Sc", "2d", 0.5, 0, 0.5], ["Sc", "4i", 0, 0, 0.3327], ["Sc", "4j", 0.5, 0, 0.1648], ["Mg", "4h", 0, 0.2382, 0.5], ["Mg", "8l", 0, 0.2559, 0.1699]], "relaxed_in": "r²SCAN", "starting_structure": "a calculated one from the Alexandria database"}, "ground_state": {"method": "r²SCAN", "program": "dft", "energy_above_hull_meV_per_atom": 13, "magnetic_order": "none"}, "notes_on_the_results": {"notes": ["The plasma frequency is 3.72 eV along c, 3.69 along a and 3.60 along b, with a root mean square of 3.67. On their own k-mesh, these sums have 1.23 states per eV and atom at the Fermi level.", "The resistivity times λ is 12.7 × 10⁻¹⁶ Ω m² along a, 13.0 along c and 13.5 along b, with a harmonic mean of 13.1."]}, "run_times": {"this_property": ["r²SCAN single point with band energies, 15 runs (12 atoms, 160 k-points): from 9 s (bands at 50 k-points) to 54 s (bands at 1,521 k-points) on 16 vCPUs (AMD EPYC), summing to 8.0 min.", "BoltzTraP2, band interpolation and Boltzmann transport, 5 runs (12 atoms): from 3 s (9 bands, 50 irreducible k-points) to 29 s (11 bands, 2,236 irreducible k-points) on 4 vCPUs (AMD EPYC), summing to 49 s.", "BoltzTraP2, band interpolation and Boltzmann transport (12 atoms, 11 bands, 6,084 irreducible k-points): 2.0 min on 32 vCPUs (Intel Xeon).", "Together these used 3.3 vCPU-hours."]}}